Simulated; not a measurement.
{"material": "amorphous Si₅₆N₄₄ at 2.608 g/cm³", "nominal_atomic_percent": {"N": 44.0, "Si": 56.0}, "how_its_cells_were_made": "Learned potentials (NEPs) cooled 6 melts of about 100 atoms (starting temperature 3400 to 3900 K) at 6 to 25 K/ps, at the stated density. Of several coolings of each, the amorphous one of lowest energy was annealed by the learned potential PET-MAD. The amorphous ones were 5 from NEP89 and 1 from the NEP fitted to PBEsol. VASP, in r²SCAN+rVV10 without spin, then relaxed each glass's atoms at 0 K. Springs hindered gas molecules from forming while it was hot. The density is an input. So fast a quench leaves far more dangling bonds than a real film has, and the composition may really crystallise or unmix.", "cell": "Number 5 of 6. One cell's values scatter about the glass's.", "atoms_in_the_cell": {"N": 44, "Si": 56}, "structure": {"method": "A learned potential's quench, last relaxed in r²SCAN+rVV10 by our DFT code.", "cubic_cell_side_angstrom": 11.17, "positions_angstrom": {"N": [[3.24, 4.83, 7.23], [1.93, 0.31, 1.26], [4.09, 1.47, 2.84], [8.32, 3.12, 1.12], [5.55, 2.12, 0.54], [5.13, 4.06, 2.75], [1.82, 0.63, 5.81], [8.84, 10.2, 10.59], [3.29, 10.07, 3.3], [1.71, 4.86, 3.25], [5.83, 10.9, 9.7], [3.45, 1.38, 10.18], [10.58, 10.37, 6.43], [4.38, 6.01, 4.94], [4.57, 8.77, 5.3], [6.05, 10.26, 3.32], [3.6, 5.9, 1.32], [3.26, 2.07, 7.53], [6.56, 1.61, 4.17], [1.56, 3.43, 5.63], [10.52, 1.62, 5.24], [8.83, 10.94, 4.14], [4.63, 10.71, 0.92], [4.48, 0.37, 5.38], [11.02, 3.66, 1.6], [9.9, 6.41, 1.92], [1.57, 6.25, 5.58], [7.82, 1.53, 10.12], [7.53, 0.3, 1.58], [9.69, 9.44, 1.9], [2.94, 4.25, 9.81], [4.29, 3.14, 5.15], [10.27, 0.89, 1.6], [8.1, 0.91, 6.53], [1.67, 7.7, 2.82], [9.83, 5.11, 10.69], [0.46, 8.01, 7.59], [3.67, 10.25, 7.56], [0.5, 10.37, 3.65], [1.13, 1.98, 3.29], [2.78, 3.24, 1.21], [1.27, 5.68, 0.68], [3.35, 7.38, 7.27], [1.8, 9.02, 5.46]], "Si": [[8.87, 4.71, 7.4], [9.96, 6.07, 9.21], [2.08, 6.26, 2.17], [9.0, 6.23, 3.46], [3.17, 6.15, 6.15], [6.1, 10.08, 1.58], [6.73, 4.19, 6.34], [3.09, 3.36, 6.41], [9.97, 8.52, 10.06], [1.94, 9.08, 3.58], [6.51, 5.99, 0.0], [0.88, 7.05, 9.05], [9.74, 2.57, 1.98], [5.22, 5.58, 1.88], [3.44, 0.05, 2.07], [3.33, 0.56, 6.68], [4.42, 2.78, 1.8], [9.86, 4.78, 5.11], [3.36, 8.86, 6.55], [4.83, 1.7, 4.38], [4.67, 10.14, 4.35], [3.72, 2.76, 9.12], [9.93, 9.7, 3.55], [5.78, 3.79, 8.44], [10.8, 5.24, 0.92], [5.37, 10.05, 8.17], [1.42, 3.42, 2.35], [10.31, 9.12, 7.8], [5.44, 6.03, 9.13], [3.07, 5.75, 8.74], [0.84, 10.49, 5.5], [7.67, 11.04, 9.58], [9.39, 7.9, 1.08], [7.54, 2.23, 5.48], [7.06, 7.97, 1.14], [1.82, 1.36, 10.93], [5.14, 4.5, 4.48], [9.18, 10.81, 0.99], [7.86, 3.06, 9.17], [1.0, 1.96, 5.04], [9.67, 7.9, 4.93], [0.98, 4.87, 4.8], [9.46, 2.7, 4.32], [7.32, 0.26, 3.44], [7.42, 10.65, 7.26], [5.54, 7.32, 5.28], [9.49, 0.35, 5.7], [8.28, 4.4, 11.01], [7.26, 1.88, 0.58], [6.71, 6.89, 3.22], [8.31, 8.49, 6.82], [4.87, 0.66, 10.8], [6.24, 7.66, 7.59], [0.64, 0.58, 2.38], [0.66, 7.62, 5.94], [2.69, 4.75, 0.27]]}}, "density": {"method": "It's an input.", "g_per_cm3": 2.61}, "pressure": {"method": "The static pressure at that density, in r²SCAN+rVV10 by our DFT code.", "known_error": "It was within 1.5 GPa of VASP's in 19 films. It depends on the quench, and isn't a prediction of a deposited film's stress.", "gpa": -1.2}, "thermal_conductivity": {"method": "Calculated by the harmonic theory of Allen and Feldman, in r²SCAN+rVV10 without spin, by our plane-wave PAW DFT code. That relaxed the cell's atoms again at its volume, to 0.003 eV/Å, and found its force constants by perturbation theory, at 500 eV and the k-point (¼, ¼, ¼). They were interpolated to 4×4×4 wavevectors, with the long-ranged forces of the Born charges. A mode's diffusivity sums its couplings to the others by the heat flux, and we gave that sum's delta function a Gaussian's standard deviation of 1.5 meV, which is four spacings of the lower half of the modes. The modes have Bose–Einstein statistics, and the structure is frozen at every temperature. Anharmonicity, the long free paths of sound waves, any electrons' heat and a film's interfaces are left out.", "known_error": "It failed its check, and can read far too low. For 17 films of silicon nitride, silicon and carbon at room temperature, it gave a median 0.7 of the measured value, and 0.4 to 1.0 for eight in ten. It told them apart no better than one constant does. Hydrogenated silicon came out at a third of the measured value, and a bulk diamond-like carbon at under a tenth. Three carbon films read 0.8 to 1.5 at room temperature, and 0.4 to 0.9 at 100 K.", "cautions": ["Some of these results are doubtful; see the notes after them."], "at_300_k_w_per_m_k": 1.0, "along_x_y_and_z_at_300_k_w_per_m_k": [1.0, 1.05, 0.963], "by_temperature_w_per_m_k": {"100 K": 0.427, "150 K": 0.654, "200 K": 0.813, "250 K": 0.924, "300 K": 1.0, "400 K": 1.11, "500 K": 1.16, "600 K": 1.2}, "notes_on_the_results": {"cautions": ["In this cell, halving or doubling the Gaussian changes the value at 100 K by 14%."]}}, "dielectric_response": {"method": "Perturbation theory in r²SCAN+rVV10 by our DFT code, on a shifted 2×2×2 mesh, with the ions' part from the harmonic modes at Γ. One soft mode can dominate that part in a cell.", "known_error": "These weren't checked against measurements, and defect levels in a quenched cell's gap can inflate them. In 16 cells the electronic constant was a median 7% above that of a method in VASP, and the static one 11%.", "electronic_dielectric_constant": 6.66, "static_dielectric_constant": 10.9, "mean_born_charges_e": {"N": -2.88, "Si": 2.26}}, "run_times": ["r²SCAN+rVV10 relaxation, perturbation theory with a field and Allen–Feldman sums in our DFT code (100 atoms): 866 s on 16 vCPUs (AMD EPYC)."]}